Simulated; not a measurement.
{"formula": "ZnSiP2", "space_group": "I-42d", "property": "the elastic constants, and the bulk, shear and Young's moduli, in HSE06+D3", "method": {"name": "small strains in HSE06, starting from the crystal as relaxed in HSE06+D3", "program": "dft", "run_in": "HSE06+D3", "as_run": ["The DFT code strained the relaxed crystal in HSE06+D3. Its stresses are corrected for a coarse k-mesh by runs of r²SCAN+rVV10."], "in_general": "The crystal is relaxed in HSE06, with D3 dispersion if its ground state is in HSE06+D3 or has layers, chains or molecules, and strained slightly along each independent direction, in its magnetic order. Each cell's atoms are relaxed on a coarse k-mesh, and r²SCAN's change of stress on a fine one corrects for that, except in magnetic, correlated or nearly gapless insulators. The moduli are Hill's means at 0 K. The DFT code relaxes the crystal and each strained cell's atoms, and gives the stresses. Our own scripts combine them and fit the constants."}, "notes": ["The DFT code strained the relaxed crystal in HSE06+D3. Its stresses are corrected for a coarse k-mesh by runs of r²SCAN+rVV10."], "values": {"bulk_modulus_in_HSE06+D3_in_GPa": 101, "shear_modulus_in_HSE06+D3_in_GPa": 59, "Young's_modulus_in_HSE06+D3_in_GPa": 149}, "structure": {"cell": {"a": 5.336, "c": 10.345}, "sites": [["Zn", "4a", 0, 0, 0], ["Si", "4b", 0, 0, 0.5], ["P", "8d", 0.2685, 0.25, 0.125]], "relaxed_in": "HSE06+D3", "starting_structure": "a calculated one from the Open Quantum Materials Database"}, "notes_on_the_results": {"notes": ["Elastic constants in GPa (atoms relaxed under strains of about 1%, x along a and y in the plane of a and b): C₁₁ = 155, C₁₂ = 69.7, C₁₃ = 75.5, C₃₃ = 153, C₄₄ = 77.7, C₆₆ = 75.5.", "A polycrystal, by Hill's mean: bulk modulus 101 GPa, shear modulus 59.4 GPa, Young's modulus 149 GPa, Poisson's ratio 0.25.", "Held at the hybrid's lattice and not its own, and with its atoms relaxed, r²SCAN+rVV10 gives a bulk modulus of 104 GPa and a shear modulus of 60.5 GPa."]}, "run_times": {"this_calculation": ["r²SCAN+rVV10 relaxation in a fixed cell for the elastic constants (8 atoms, 147 k-points, 3 steps): 41 s on 4 vCPUs (AMD EPYC).", "r²SCAN+rVV10 relaxation in a fixed cell for the elastic constants, 4 runs (8 atoms, 147 k-points): from 15 s to 25 s (both of those: 5 steps) on 16 vCPUs (AMD EPYC), summing to 88 s.", "HSE06+D3 relaxation in a fixed cell for the elastic constants, 4 runs (8 atoms, 32 k-points): from 52 s to 83 s (both of those: 3 steps) on 16 vCPUs (AMD EPYC), summing to 4.3 min.", "r²SCAN+rVV10 single point for the elastic constants, 8 runs (8 atoms): from 7 s (32 k-points) to 13 s (147 k-points) on 4 vCPUs (AMD EPYC), summing to 79 s.", "Together these used 1.7 vCPU-hours."]}}